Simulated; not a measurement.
{"material": "amorphous Be₂Ga₂O₅ on InP", "family": "amorphous insulators on silicon, germanium and other cubic channels", "design": {"channel": "InP", "host": "Be", "guest": "Ga", "share": 0.5, "nitrogen": 0}, "what": "one periodic stack of amorphous Be₂Ga₂O₅ and InP(001), with two interfaces", "formula": "Be42Ga42In48O117P40", "method": "A stack is periodic, with two abrupt interfaces on InP(001), and has no native oxide, interlayer, hydrogen or fixed charge. Both of the channel's faces end in In. The insulator has just enough extra anions to take the electrons of the faces' cut bonds. The insulator was melted and quenched between the faces by the learned potential PET-MAD, with every mass set to 25 u, under restraints that keep the channel whole, its back bonds free of anions, the anions apart and the film unpolarised. Then r²SCAN relaxed it for up to about eight steps at one k-point, with the channel's inner planes held, and lined up the two sides by the potentials at their atoms. The insulator's edges are medians over 6 cells of the glass alone, which PET-MAD quenched and r²SCAN relaxed. They are from PBE0 with 1/ε∞ of exact exchange, in one snapshot of PET-MAD's zero-point and 300 K vibrations. The channel's edges are HSE06's at r²SCAN's lattice, with the valence edge raised as spin–orbit coupling raises r²SCAN's. The code is our DFT code, but for the channel's lattice and spin–orbit shift and the glass's ε∞, which are VASP's.", "check_against_measurements": {"summary": "This method failed its check, against internal photoemission from one group on 12 channels and photoemission from seven groups on silicon. Between channels, a change in the insulator's conduction edge over the channel's valence edge was 0.68 eV off (root mean square), where 0.5 was allowed and predicting no change gives 0.70. A change of insulator was 0.69 eV off for electrons, against 0.64, and 0.87 for holes, against 0.92. Without silica, both were about twice as far off as predicting no change. Against internal photoemission, the conduction edges of insulators other than silica lay 0.5 eV too low on silicon, on average, and 0.5 eV too high on germanium. Barriers for holes were 0.7 eV too high on average, and Al₂O₃'s and HfO₂'s on silicon 0.9 to 2.3 eV too high. Nine of the alloy channels weren't compared, SiGe among them. The channel's gap, which the barrier for electrons subtracts, is unchecked, as are the density, the permittivity and the bonds.", "properties": {}}, "caveats": ["The potential feels no long-range field, and it sets where the ions near the interface end up, and so the interface's dipole. Melting eight pairs again in r²SCAN moved their mean barriers by up to 0.7 eV, and the standard errors leave that out.", "A stack has a gap if r²SCAN gives it over 0.3 eV at its one k-point. The others are averaged in, and the mean is unsound if they are the majority.", "By our own rule, a cell is partly crystallised if its cations' strongest Bragg peak is over half a perfect crystal's. Glassy ones have 0.15 to 0.4 of it, and some lie between.", "The hybrid's gaps of these glasses can miss those of real films by about 2 eV either way. Silica's is 9.9 eV against a measured 8.9 (Afanas'ev and Stesmans, 2000)."], "this_stack": {"electron_barrier_ev": 1.859, "hole_barrier_ev": 2.772, "r2scan_gap_at_one_k_point_ev": 1.613}, "mean_of_all_stacks": {"electron_barrier_ev": 1.495, "hole_barrier_ev": 3.135, "percent_with_a_gap": 100.0}, "partly_crystallised": false, "strongest_bragg_peak_of_the_cations": 0.142, "mean_atom_of_the_channel_faces": {"bonds_to_insulator_anions": 2.438, "bonds_to_insulator_cations": 0.562, "bonds_along_the_face": 0.0, "share_with_under_four_bonds": 0.0}, "largest_force_left_ev_angstrom": 0.023, "quench_ps": 15.3, "structure_from_learned_potential": {"lattice_angstrom": [[11.81, 0.0, 0.0], [0.0, 11.81, 0.0], [0.0, 0.0, 32.735]], "sites_fractional": [["In", 0.0204, 0.0129, 0.4619], ["In", 0.2625, 0.2403, 0.4385], ["In", 0.0166, 0.5021, 0.4582], ["In", 0.2973, 0.8001, 0.4439], ["In", 0.5572, 0.9824, 0.4529], ["In", 0.7382, 0.2407, 0.4496], ["In", 0.4961, 0.4692, 0.4554], ["In", 0.7933, 0.7868, 0.4551], ["P", 0.1297, 0.3812, 0.4056], ["P", 0.3988, 0.1103, 0.405], ["P", 0.1344, 0.894, 0.4072], ["P", 0.3864, 0.6238, 0.4107], ["P", 0.6302, 0.3771, 0.4042], ["P", 0.8844, 0.1238, 0.411], ["P", 0.649, 0.863, 0.4002], ["P", 0.8926, 0.6299, 0.41], ["In", 0.0012, 0.2528, 0.362], ["In", 0.2585, 0.0096, 0.3595], ["In", 0.0086, 0.7571, 0.3629], ["In", 0.2554, 0.5072, 0.3614], ["In", 0.5021, 0.2506, 0.3602], ["In", 0.7592, 0.0073, 0.3602], ["In", 0.5047, 0.7486, 0.3605], ["In", 0.7614, 0.5107, 0.3628], ["P", 0.125, 0.125, 0.3157], ["P", 0.375, 0.375, 0.3157], ["P", 0.125, 0.625, 0.3157], ["P", 0.375, 0.875, 0.3157], ["P", 0.625, 0.125, 0.3157], ["P", 0.875, 0.375, 0.3157], ["P", 0.625, 0.625, 0.3157], ["P", 0.875, 0.875, 0.3157], ["In", 0.0, 0.0, 0.2706], ["In", 0.25, 0.25, 0.2706], ["In", 0.0, 0.5, 0.2706], ["In", 0.25, 0.75, 0.2706], ["In", 0.5, 0.0, 0.2706], ["In", 0.75, 0.25, 0.2706], ["In", 0.5, 0.5, 0.2706], ["In", 0.75, 0.75, 0.2706], ["P", 0.125, 0.375, 0.2255], ["P", 0.375, 0.125, 0.2255], ["P", 0.125, 0.875, 0.2255], ["P", 0.375, 0.625, 0.2255], ["P", 0.625, 0.375, 0.2255], ["P", 0.875, 0.125, 0.2255], ["P", 0.625, 0.875, 0.2255], ["P", 0.875, 0.625, 0.2255], ["In", 0.0, 0.25, 0.1804], ["In", 0.25, 0.0, 0.1804], ["In", 0.0, 0.75, 0.1804], ["In", 0.25, 0.5, 0.1804], ["In", 0.5, 0.25, 0.1804], ["In", 0.75, 0.0, 0.1804], ["In", 0.5, 0.75, 0.1804], ["In", 0.75, 0.5, 0.1804], ["P", 0.125, 0.125, 0.1353], ["P", 0.375, 0.375, 0.1353], ["P", 0.125, 0.625, 0.1353], ["P", 0.375, 0.875, 0.1353], ["P", 0.625, 0.125, 0.1353], ["P", 0.875, 0.375, 0.1353], ["P", 0.625, 0.625, 0.1353], ["P", 0.875, 0.875, 0.1353], ["In", 0.9995, 0.9966, 0.0893], ["In", 0.257, 0.244, 0.0913], ["In", 0.0032, 0.4963, 0.0912], ["In", 0.2473, 0.7521, 0.0904], ["In", 0.492, 0.0075, 0.0897], ["In", 0.7455, 0.2549, 0.09], ["In", 0.5087, 0.4963, 0.0879], ["In", 0.7554, 0.7421, 0.0889], ["P", 0.1345, 0.3728, 0.0502], ["P", 0.3644, 0.1229, 0.0406], ["P", 0.1273, 0.8767, 0.0415], ["P", 0.3722, 0.6217, 0.0468], ["P", 0.643, 0.3821, 0.0372], ["P", 0.8619, 0.1187, 0.0473], ["P", 0.624, 0.8763, 0.049], ["P", 0.8776, 0.6075, 0.0423], ["In", 0.0082, 0.2358, 0.0124], ["In", 0.2256, 0.0045, 0.9858], ["In", 0.0279, 0.7193, 0.0046], ["In", 0.2597, 0.4907, 0.9993], ["In", 0.514, 0.2414, 0.0021], ["In", 0.7266, 0.0073, 0.0007], ["In", 0.4727, 0.7776, 0.0099], ["In", 0.813, 0.463, 0.9832], ["Ga", 0.4274, 0.8666, 0.927], ["O", 0.9806, 0.7936, 0.6698], ["Be", 0.7782, 0.3465, 0.7473], ["O", 0.9956, 0.2368, 0.5469], ["O", 0.7492, 0.3819, 0.9262], ["Ga", 0.3765, 0.3302, 0.8336], ["Ga", 0.3573, 0.3447, 0.9291], ["O", 0.4437, 0.6468, 0.6073], ["O", 0.3698, 0.3055, 0.7056], ["O", 0.1412, 0.1725, 0.8087], ["Ga", 0.572, 0.6546, 0.7689], ["Ga", 0.4676, 0.5877, 0.9318], ["O", 0.7613, 0.2427, 0.5146], ["Be", 0.9275, 0.4065, 0.6777], ["O", 0.5084, 0.9937, 0.9096], ["O", 0.5637, 0.5456, 0.8907], ["O", 0.8259, 0.6511, 0.6932], ["O", 0.4365, 0.261, 0.6281], ["O", 0.3061, 0.3946, 0.8788], ["O", 0.3258, 0.847, 0.5812], ["Ga", 0.8912, 0.5643, 0.7331], ["Be", 0.6508, 0.8711, 0.6515], ["Be", 0.3413, 0.0344, 0.7378], ["O", 0.4949, 0.218, 0.5514], ["O", 0.7675, 0.9504, 0.6471], ["O", 0.7188, 0.2159, 0.645], ["Ga", 0.3873, 0.3149, 0.5296], ["Ga", 0.8916, 0.9226, 0.683], ["O", 0.3743, 0.9129, 0.7586], ["O", 0.4433, 0.2183, 0.9408], ["O", 0.738, 0.3924, 0.7887], ["O", 0.6521, 0.8158, 0.6953], ["O", 0.7339, 0.2168, 0.7338], ["Ga", 0.3951, 0.903, 0.6327], ["O", 0.0772, 0.8298, 0.5641], ["O", 0.7751, 0.6038, 0.9431], ["O", 0.0063, 0.2921, 0.6747], ["Be", 0.5862, 0.6341, 0.611], ["Be", 0.3538, 0.2631, 0.7494], ["O", 0.8791, 0.1515, 0.925], ["O", 0.1776, 0.9911, 0.9215], ["Be", 0.5202, 0.5151, 0.8418], ["Be", 0.8329, 0.1327, 0.756], ["O", 0.3138, 0.038, 0.6109], ["Ga", 0.5824, 0.1392, 0.7476], ["Be", 0.7518, 0.0941, 0.834], ["Ga", 0.1434, 0.7195, 0.5318], ["Ga", 0.0458, 0.0857, 0.9203], ["Be", 0.7395, 0.5245, 0.8062], ["Ga", 0.1123, 0.4988, 0.5485], ["O", 0.8112, 0.8357, 0.5643], ["Ga", 0.7545, 0.0864, 0.6183], ["Be", 0.6916, 0.879, 0.735], ["O", 0.3827, 0.7801, 0.6736], ["O", 0.0996, 0.228, 0.8972], ["Be", 0.2812, 0.7071, 0.8851], ["Ga", 0.808, 0.0124, 0.9107], ["Be", 0.1176, 0.926, 0.8209], ["Ga", 0.134, 0.772, 0.6736], ["O", 0.2054, 0.6378, 0.8553], ["Ga", 0.6869, 0.3931, 0.6366], ["O", 0.9976, 0.5411, 0.6712], ["O", 0.838, 0.4172, 0.6394], ["O", 0.0893, 0.8244, 0.8499], ["Be", 0.2059, 0.4384, 0.7896], ["O", 0.8647, 0.4151, 0.4782], ["O", 0.4037, 0.5114, 0.68], ["O", 0.6717, 0.059, 0.5683], ["Be", 0.854, 0.6517, 0.8534], ["O", 0.6194, 0.3632, 0.5875], ["O", 0.3733, 0.346, 0.4758], ["Ga", 0.9436, 0.876, 0.5365], ["Be", 0.14, 0.6444, 0.751], ["O", 0.9549, 0.1586, 0.7395], ["O", 0.6113, 0.5666, 0.8118], ["O", 0.8195, 0.0632, 0.7955], ["O", 0.138, 0.5981, 0.9759], ["Ga", 0.596, 0.6902, 0.5285], ["Ga", 0.9935, 0.4844, 0.8532], ["O", 0.6265, 0.7999, 0.7744], ["O", 0.6675, 0.7496, 0.6224], ["O", 0.1944, 0.7461, 0.7258], ["O", 0.9487, 0.8375, 0.4814], ["O", 0.7185, 0.6596, 0.4945], ["Be", 0.2264, 0.9309, 0.883], ["O", 0.2022, 0.0663, 0.7299], ["O", 0.4418, 0.67, 0.5163], ["O", 0.6067, 0.1113, 0.972], ["O", 0.98, 0.7007, 0.9429], ["Ga", 0.3829, 0.5887, 0.5605], ["O", 0.9346, 0.3373, 0.8587], ["O", 0.9851, 0.0552, 0.67], ["O", 0.0446, 0.6083, 0.5125], ["O", 0.5251, 0.3752, 0.8415], ["O", 0.2212, 0.3532, 0.9582], ["Be", 0.2482, 0.1117, 0.8309], ["Ga", 0.6496, 0.305, 0.8216], ["O", 0.8948, 0.1, 0.5974], ["O", 0.1189, 0.3962, 0.507], ["O", 0.8174, 0.6087, 0.7814], ["Be", 0.5774, 0.4579, 0.5553], ["O", 0.8009, 0.5322, 0.8552], ["O", 0.187, 0.9065, 0.6498], ["O", 0.7038, 0.9184, 0.4889], ["O", 0.334, 0.6078, 0.9072], ["Be", 0.457, 0.1175, 0.8121], ["O", 0.6185, 0.5473, 0.6471], ["O", 0.5899, 0.3591, 0.6824], ["Ga", 0.8829, 0.3279, 0.5291], ["O", 0.3136, 0.8315, 0.891], ["Ga", 0.9346, 0.8516, 0.8581], ["Be", 0.9983, 0.0728, 0.623], ["Be", 0.517, 0.1035, 0.9373], ["O", 0.5573, 0.8323, 0.5484], ["O", 0.6219, 0.5831, 0.5675], ["O", 0.0825, 0.1143, 0.9756], ["O", 0.2219, 0.5582, 0.7714], ["O", 0.5406, 0.9545, 0.6434], ["Ga", 0.3964, 0.8281, 0.5292], ["O", 0.6005, 0.1406, 0.4756], ["Be", 0.9748, 0.176, 0.6926], ["O", 0.6125, 0.4483, 0.5056], ["O", 0.3743, 0.0203, 0.6889], ["O", 0.3888, 0.5405, 0.8291], ["Ga", 0.0839, 0.3575, 0.932], ["O", 0.2465, 0.7997, 0.5043], ["Ga", 0.3468, 0.7834, 0.7298], ["O", 0.8389, 0.7484, 0.8842], ["Be", 0.9776, 0.1048, 0.5599], ["O", 0.8303, 0.9219, 0.7345], ["O", 0.8796, 0.6641, 0.6135], ["O", 0.1931, 0.6424, 0.6478], ["O", 0.7909, 0.9193, 0.9533], ["O", 0.0897, 0.0583, 0.5886], ["Ga", 0.8289, 0.2757, 0.8965], ["Be", 0.5201, 0.2816, 0.5932], ["O", 0.0111, 0.6489, 0.7557], ["O", 0.9592, 0.0263, 0.5221], ["Ga", 0.3047, 0.1929, 0.6094], ["Be", 0.7871, 0.7491, 0.601], ["Be", 0.3397, 0.5945, 0.7899], ["Be", 0.5743, 0.993, 0.8676], ["Be", 0.3172, 0.413, 0.6847], ["O", 0.2186, 0.9895, 0.84], ["O", 0.844, 0.4653, 0.5533], ["O", 0.5478, 0.1586, 0.6917], ["O", 0.3617, 0.1733, 0.8398], ["O", 0.4359, 0.4446, 0.5551], ["Be", 0.9209, 0.6948, 0.7888], ["O", 0.1531, 0.1503, 0.4793], ["Ga", 0.6308, 0.1686, 0.53], ["Be", 0.8896, 0.9353, 0.78], ["Be", 0.118, 0.5223, 0.6489], ["O", 0.9495, 0.9853, 0.8856], ["Be", 0.5028, 0.0372, 0.6785], ["Ga", 0.758, 0.5105, 0.5065], ["O", 0.0516, 0.4969, 0.9068], ["Ga", 0.6778, 0.6673, 0.6822], ["O", 0.5022, 0.9927, 0.8276], ["O", 0.0326, 0.9622, 0.7872], ["O", 0.5042, 0.7353, 0.9478], ["Be", 0.062, 0.5983, 0.9379], ["Ga", 0.2231, 0.0513, 0.6731], ["O", 0.059, 0.4821, 0.5995], ["O", 0.7396, 0.2173, 0.855], ["Ga", 0.3508, 0.6358, 0.6525], ["O", 0.2304, 0.6008, 0.5561], ["Ga", 0.5197, 0.9099, 0.7812], ["Ga", 0.9055, 0.5146, 0.6039], ["Ga", 0.7114, 0.5192, 0.9014], ["O", 0.5964, 0.5811, 0.7206], ["O", 0.1963, 0.1945, 0.6507], ["Ga", 0.1343, 0.2456, 0.5228], ["Be", 0.663, 0.2329, 0.6868], ["O", 0.5791, 0.1797, 0.8009], ["Be", 0.4733, 0.2725, 0.6767], ["O", 0.8844, 0.8187, 0.806], ["O", 0.4129, 0.6805, 0.7654], ["Ga", 0.1865, 0.9356, 0.591], ["O", 0.4062, 0.138, 0.7614], ["Ga", 0.6876, 0.9183, 0.5444], ["Be", 0.1316, 0.3056, 0.6639], ["Be", 0.0988, 0.6962, 0.8454], ["O", 0.2619, 0.2553, 0.5578], ["O", 0.3034, 0.346, 0.7831], ["O", 0.3735, 0.902, 0.9783], ["O", 0.8632, 0.414, 0.7216], ["O", 0.1977, 0.4181, 0.6646], ["O", 0.9597, 0.3564, 0.9679], ["O", 0.4236, 0.4597, 0.9629], ["Be", 0.9234, 0.6648, 0.6614], ["Ga", 0.0806, 0.0924, 0.7638], ["O", 0.4215, 0.8962, 0.4781], ["Be", 0.8561, 0.7019, 0.9285], ["O", 0.7061, 0.0071, 0.8672], ["Be", 0.5414, 0.4969, 0.6867], ["Be", 0.3018, 0.5356, 0.8672], ["O", 0.1087, 0.4129, 0.8213], ["O", 0.9819, 0.6346, 0.837], ["Ga", 0.0722, 0.2707, 0.8429], ["O", 0.6027, 0.9888, 0.7408]]}, "structure_after_r2scan": {"lattice_angstrom": [[11.81, 0.0, 0.0], [0.0, 11.81, 0.0], [0.0, 0.0, 32.735]], "sites_fractional": [["In", 0.014, 0.0106, 0.4623], ["In", 0.2582, 0.2376, 0.4386], ["In", 0.0112, 0.4997, 0.4586], ["In", 0.2932, 0.7984, 0.4443], ["In", 0.5521, 0.9818, 0.4529], ["In", 0.7335, 0.24, 0.4502], ["In", 0.4921, 0.4659, 0.4553], ["In", 0.7866, 0.786, 0.4553], ["P", 0.1263, 0.38, 0.406], ["P", 0.3955, 0.1086, 0.4053], ["P", 0.1305, 0.8928, 0.4076], ["P", 0.3833, 0.622, 0.4115], ["P", 0.6274, 0.376, 0.4042], ["P", 0.8807, 0.1229, 0.4115], ["P", 0.645, 0.862, 0.4002], ["P", 0.8891, 0.6294, 0.4106], ["In", 0.9987, 0.2507, 0.3622], ["In", 0.2559, 0.007, 0.3596], ["In", 0.0064, 0.755, 0.3631], ["In", 0.2534, 0.5053, 0.3616], ["In", 0.4997, 0.2486, 0.3603], ["In", 0.7572, 0.0057, 0.3604], ["In", 0.5014, 0.746, 0.3607], ["In", 0.7597, 0.5097, 0.3629], ["P", 0.125, 0.125, 0.3157], ["P", 0.375, 0.375, 0.3157], ["P", 0.125, 0.625, 0.3157], ["P", 0.375, 0.875, 0.3157], ["P", 0.625, 0.125, 0.3157], ["P", 0.875, 0.375, 0.3157], ["P", 0.625, 0.625, 0.3157], ["P", 0.875, 0.875, 0.3157], ["In", 0.0, 0.0, 0.2706], ["In", 0.25, 0.25, 0.2706], ["In", 0.0, 0.5, 0.2706], ["In", 0.25, 0.75, 0.2706], ["In", 0.5, 0.0, 0.2706], ["In", 0.75, 0.25, 0.2706], ["In", 0.5, 0.5, 0.2706], ["In", 0.75, 0.75, 0.2706], ["P", 0.125, 0.375, 0.2255], ["P", 0.375, 0.125, 0.2255], ["P", 0.125, 0.875, 0.2255], ["P", 0.375, 0.625, 0.2255], ["P", 0.625, 0.375, 0.2255], ["P", 0.875, 0.125, 0.2255], ["P", 0.625, 0.875, 0.2255], ["P", 0.875, 0.625, 0.2255], ["In", 0.0, 0.25, 0.1804], ["In", 0.25, 0.0, 0.1804], ["In", 0.0, 0.75, 0.1804], ["In", 0.25, 0.5, 0.1804], ["In", 0.5, 0.25, 0.1804], ["In", 0.75, 0.0, 0.1804], ["In", 0.5, 0.75, 0.1804], ["In", 0.75, 0.5, 0.1804], ["P", 0.125, 0.125, 0.1353], ["P", 0.375, 0.375, 0.1353], ["P", 0.125, 0.625, 0.1353], ["P", 0.375, 0.875, 0.1353], ["P", 0.625, 0.125, 0.1353], ["P", 0.875, 0.375, 0.1353], ["P", 0.625, 0.625, 0.1353], ["P", 0.875, 0.875, 0.1353], ["In", 0.9966, 0.9992, 0.0891], ["In", 0.2538, 0.2469, 0.0911], ["In", 0.999, 0.5003, 0.091], ["In", 0.2448, 0.7545, 0.0901], ["In", 0.489, 0.0096, 0.0895], ["In", 0.7427, 0.2572, 0.0898], ["In", 0.5049, 0.4994, 0.0875], ["In", 0.752, 0.7445, 0.0889], ["P", 0.1294, 0.3752, 0.05], ["P", 0.3588, 0.1242, 0.0401], ["P", 0.1231, 0.8793, 0.0411], ["P", 0.3667, 0.6234, 0.0457], ["P", 0.6378, 0.3839, 0.0365], ["P", 0.8565, 0.1191, 0.0469], ["P", 0.618, 0.8766, 0.0484], ["P", 0.8706, 0.6096, 0.0421], ["In", 0.0005, 0.2402, 0.0123], ["In", 0.216, 0.0099, 0.9851], ["In", 0.0199, 0.7225, 0.0044], ["In", 0.2491, 0.4936, 0.9985], ["In", 0.5059, 0.2445, 0.0016], ["In", 0.7173, 0.0104, 0.0004], ["In", 0.4634, 0.7833, 0.0089], ["In", 0.8023, 0.4649, 0.9832], ["Ga", 0.4147, 0.8695, 0.926], ["O", 0.9669, 0.7942, 0.6699], ["Be", 0.7639, 0.3488, 0.7472], ["O", 0.9885, 0.2364, 0.5465], ["O", 0.7362, 0.3841, 0.9259], ["Ga", 0.3616, 0.3341, 0.8335], ["Ga", 0.3437, 0.3459, 0.9285], ["O", 0.4333, 0.6476, 0.6072], ["O", 0.358, 0.3086, 0.7059], ["O", 0.1245, 0.1759, 0.8079], ["Ga", 0.5573, 0.6572, 0.7684], ["Ga", 0.4543, 0.5905, 0.9313], ["O", 0.7544, 0.2411, 0.5154], ["Be", 0.9157, 0.4069, 0.6781], ["O", 0.4943, 0.9978, 0.9088], ["O", 0.551, 0.5505, 0.8902], ["O", 0.8129, 0.6523, 0.6932], ["O", 0.4257, 0.2623, 0.628], ["O", 0.2909, 0.3985, 0.8787], ["O", 0.3165, 0.8478, 0.581], ["Ga", 0.8785, 0.5659, 0.7329], ["Be", 0.6382, 0.873, 0.6515], ["Be", 0.3246, 0.0363, 0.7377], ["O", 0.487, 0.2183, 0.5516], ["O", 0.7551, 0.9513, 0.6469], ["O", 0.7057, 0.2157, 0.6451], ["Ga", 0.3794, 0.3149, 0.5295], ["Ga", 0.8779, 0.9232, 0.683], ["O", 0.3587, 0.9148, 0.7583], ["O", 0.4307, 0.2203, 0.9408], ["O", 0.7227, 0.3951, 0.7885], ["O", 0.6385, 0.8177, 0.6952], ["O", 0.7195, 0.2192, 0.7338], ["Ga", 0.3842, 0.9036, 0.6319], ["O", 0.0691, 0.8299, 0.564], ["O", 0.7631, 0.6051, 0.9432], ["O", 0.995, 0.293, 0.6752], ["Be", 0.5752, 0.635, 0.6107], ["Be", 0.3382, 0.2648, 0.7495], ["O", 0.8644, 0.1544, 0.9252], ["O", 0.1648, 0.9941, 0.9209], ["Be", 0.5054, 0.5186, 0.8416], ["Be", 0.8171, 0.1353, 0.7558], ["O", 0.3021, 0.0382, 0.6107], ["Ga", 0.5692, 0.142, 0.7475], ["Be", 0.7383, 0.0961, 0.8342], ["Ga", 0.1351, 0.7198, 0.5315], ["Ga", 0.034, 0.0891, 0.9198], ["Be", 0.7241, 0.5269, 0.8055], ["Ga", 0.1037, 0.4999, 0.549], ["O", 0.8023, 0.8364, 0.5649], ["Ga", 0.743, 0.0874, 0.6181], ["Be", 0.6763, 0.8814, 0.7349], ["O", 0.3692, 0.7822, 0.6732], ["O", 0.086, 0.2311, 0.8963], ["Be", 0.2668, 0.711, 0.8848], ["Ga", 0.7946, 0.0156, 0.9105], ["Be", 0.1004, 0.9289, 0.8207], ["Ga", 0.1203, 0.7731, 0.6734], ["O", 0.1904, 0.6411, 0.8556], ["Ga", 0.6751, 0.3959, 0.6368], ["O", 0.9856, 0.5423, 0.6716], ["O", 0.8266, 0.4178, 0.6399], ["O", 0.073, 0.8263, 0.849], ["Be", 0.19, 0.4414, 0.7891], ["O", 0.8586, 0.414, 0.4788], ["O", 0.3916, 0.5138, 0.6796], ["O", 0.6606, 0.0589, 0.5684], ["Be", 0.839, 0.6537, 0.8535], ["O", 0.6092, 0.3645, 0.5876], ["O", 0.369, 0.3432, 0.4754], ["Ga", 0.9348, 0.8759, 0.5368], ["Be", 0.1249, 0.6487, 0.751], ["O", 0.939, 0.1603, 0.7394], ["O", 0.5963, 0.5691, 0.8114], ["O", 0.8021, 0.0652, 0.7952], ["O", 0.1267, 0.6005, 0.9754], ["Ga", 0.5871, 0.6904, 0.528], ["Ga", 0.9763, 0.4866, 0.8529], ["O", 0.6104, 0.8031, 0.7743], ["O", 0.6559, 0.7509, 0.6225], ["O", 0.1798, 0.7495, 0.7257], ["O", 0.9416, 0.8371, 0.4817], ["O", 0.7106, 0.6589, 0.4946], ["Be", 0.2138, 0.9356, 0.8824], ["O", 0.1855, 0.0657, 0.7292], ["O", 0.4326, 0.6713, 0.5161], ["O", 0.5955, 0.1126, 0.9717], ["O", 0.9674, 0.7031, 0.943], ["Ga", 0.3741, 0.5894, 0.56], ["O", 0.9194, 0.3388, 0.8587], ["O", 0.9704, 0.0565, 0.67], ["O", 0.0368, 0.6084, 0.5125], ["O", 0.5099, 0.3792, 0.8427], ["O", 0.2078, 0.3556, 0.9574], ["Be", 0.2306, 0.1162, 0.8304], ["Ga", 0.6335, 0.3091, 0.8217], ["O", 0.8829, 0.1044, 0.597], ["O", 0.1129, 0.3972, 0.5075], ["O", 0.8027, 0.6102, 0.781], ["Be", 0.5688, 0.4585, 0.555], ["O", 0.7865, 0.5342, 0.8549], ["O", 0.1729, 0.9074, 0.6497], ["O", 0.6973, 0.9184, 0.4892], ["O", 0.3204, 0.6122, 0.907], ["Be", 0.4379, 0.1227, 0.8108], ["O", 0.607, 0.5487, 0.647], ["O", 0.5777, 0.3609, 0.6823], ["Ga", 0.8748, 0.3275, 0.5297], ["O", 0.3004, 0.8355, 0.89], ["Ga", 0.9189, 0.854, 0.8581], ["Be", 0.9848, 0.0741, 0.6231], ["Be", 0.5043, 0.1056, 0.9373], ["O", 0.549, 0.8328, 0.5479], ["O", 0.6113, 0.584, 0.5674], ["O", 0.0719, 0.1181, 0.9751], ["O", 0.2064, 0.5617, 0.7714], ["O", 0.5278, 0.9565, 0.6439], ["Ga", 0.388, 0.8292, 0.5292], ["O", 0.5939, 0.1409, 0.4755], ["Be", 0.9607, 0.177, 0.6926], ["O", 0.6065, 0.4474, 0.5059], ["O", 0.3602, 0.0232, 0.6891], ["O", 0.374, 0.5442, 0.829], ["Ga", 0.0709, 0.3608, 0.9313], ["O", 0.2384, 0.7996, 0.504], ["Ga", 0.3324, 0.7855, 0.7293], ["O", 0.8253, 0.7498, 0.8844], ["Be", 0.9686, 0.1056, 0.56], ["O", 0.815, 0.9235, 0.7343], ["O", 0.8673, 0.6636, 0.6139], ["O", 0.1806, 0.6438, 0.6478], ["O", 0.7798, 0.9215, 0.9528], ["O", 0.0771, 0.0574, 0.5894], ["Ga", 0.8135, 0.2771, 0.896], ["Be", 0.5113, 0.2811, 0.5934], ["O", 0.9962, 0.6538, 0.7557], ["O", 0.9521, 0.0259, 0.5224], ["Ga", 0.2947, 0.1932, 0.6093], ["Be", 0.776, 0.7497, 0.6013], ["Be", 0.325, 0.5972, 0.7895], ["Be", 0.5595, 0.9977, 0.8669], ["Be", 0.305, 0.4157, 0.685], ["O", 0.2011, 0.9937, 0.8395], ["O", 0.835, 0.4648, 0.5537], ["O", 0.5335, 0.161, 0.692], ["O", 0.344, 0.1774, 0.8396], ["O", 0.4276, 0.446, 0.554], ["Be", 0.9044, 0.6981, 0.7885], ["O", 0.1466, 0.1503, 0.4793], ["Ga", 0.6225, 0.1689, 0.5299], ["Be", 0.8734, 0.9368, 0.7798], ["Be", 0.1062, 0.524, 0.6494], ["O", 0.9358, 0.9889, 0.885], ["Be", 0.4878, 0.0399, 0.6784], ["Ga", 0.7512, 0.5104, 0.5066], ["O", 0.0362, 0.4997, 0.9064], ["Ga", 0.6651, 0.6695, 0.6819], ["O", 0.4885, 0.9995, 0.8268], ["O", 0.0153, 0.965, 0.7871], ["O", 0.4912, 0.7387, 0.9469], ["Be", 0.0492, 0.6008, 0.9374], ["Ga", 0.2093, 0.0522, 0.6726], ["O", 0.0486, 0.4828, 0.5998], ["O", 0.724, 0.2195, 0.8543], ["Ga", 0.3385, 0.6378, 0.6518], ["O", 0.2214, 0.602, 0.5568], ["Ga", 0.5036, 0.9132, 0.7809], ["Ga", 0.8951, 0.5145, 0.6042], ["Ga", 0.698, 0.5216, 0.9014], ["O", 0.5834, 0.5829, 0.7205], ["O", 0.1856, 0.1964, 0.6504], ["Ga", 0.1269, 0.2461, 0.5225], ["Be", 0.649, 0.2342, 0.6865], ["O", 0.5566, 0.1906, 0.7994], ["Be", 0.4606, 0.275, 0.6767], ["O", 0.867, 0.821, 0.806], ["O", 0.3981, 0.6824, 0.7648], ["Ga", 0.1752, 0.9354, 0.5912], ["O", 0.3862, 0.1393, 0.7616], ["Ga", 0.6794, 0.9188, 0.5444], ["Be", 0.1201, 0.3066, 0.6637], ["Be", 0.0832, 0.6982, 0.8451], ["O", 0.254, 0.255, 0.5576], ["O", 0.2882, 0.3497, 0.7829], ["O", 0.3629, 0.9064, 0.9774], ["O", 0.8509, 0.415, 0.722], ["O", 0.1852, 0.4199, 0.6654], ["O", 0.9494, 0.3606, 0.9682], ["O", 0.4112, 0.4615, 0.9619], ["Be", 0.9104, 0.6656, 0.6615], ["Ga", 0.0648, 0.094, 0.7633], ["O", 0.4144, 0.8971, 0.478], ["Be", 0.8432, 0.7039, 0.9287], ["O", 0.6917, 0.0099, 0.8672], ["Be", 0.5288, 0.4992, 0.6865], ["Be", 0.2872, 0.5395, 0.8672], ["O", 0.092, 0.4164, 0.8205], ["O", 0.9664, 0.6371, 0.837], ["Ga", 0.0573, 0.2746, 0.8423], ["O", 0.5878, 0.9916, 0.7408]]}, "definitions": "The barrier for holes is the channel's valence edge less the insulator's, and that for electrons is the insulator's conduction edge less the channel's. By our own rule, the glass's valence edge passes over one filled level for every 20 anions, which in oxides usually puts it 0.2 to 0.7 eV under the highest, and with nitrogen can put it further. Its conduction edge passes over up to as many empty levels that are spread over fewer than ten atoms.", "run_times": ["r²SCAN and HSE06 on the channel's crystal in our DFT code (8 atoms): 28 s on 16 vCPUs (AMD EPYC).", "melt, quench and vibrations of the glass with PET-MAD, 6 runs (135 atoms): 3,420 to 3,479 s each on 4 vCPUs (AMD EPYC).", "r²SCAN relaxation of the glass in our DFT code, 6 runs (135 atoms): 154 to 451 s each on 16 vCPUs (AMD EPYC).", "levels of the glass in our DFT code, once with HSE06 and twice with dielectric-dependent PBE0, 6 runs (135 atoms): 289 to 646 s each on 16 vCPUs (AMD EPYC, Intel Xeon).", "melt and quench of the insulator on the channel with PET-MAD, 10 runs (289 atoms): 1,224 to 2,544 s each on 16 vCPUs (AMD EPYC).", "r²SCAN relaxation of the stack in our DFT code, 10 runs (289 atoms): 226 to 557 s each on 16 vCPUs (AMD EPYC, Intel Xeon)."]}